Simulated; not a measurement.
{"formula": "Y2Cu2Ag", "space_group": "P4/mbm", "property": "Bader charges", "method": {"name": "r²SCAN, with Bader's analysis of the density", "program": "our DFT code", "known_error": "In our tests on over 100 crystals, our DFT code's and VASP's mean charges of an element differed by 0.01 e in the median, and by about 0.3 e at most, in perchlorates, where our DFT code's match a calculation with all the electrons."}, "notes": ["A Bader charge is not an oxidation state: in a salt it's usually smaller, and in an alloy it also counts how the atoms share the space.", "Our own script averages the atoms' charges, and gives any maximum of the density on a bond between two like atoms of a non-metal or metalloid to those atoms.", "Electrons between the atoms, as in an electride, count as an atom's unless the density has a maximum there."], "caution": "The crystal's structure or ground state is in some doubt; see the notes after the results.", "structure": {"cell": {"a": 7.411, "c": 3.703}, "sites": [["Y", "4g", 0.1784, 0.6784, 0], ["Cu", "4h", 0.3821, 0.8821, 0.5], ["Ag", "2b", 0, 0, 0.5]], "relaxed_in": "r²SCAN", "starting_structure": "a calculated one from the Alexandria database"}, "values": {"mean_charges_e": {"Y": 1.62, "Cu": -1.13, "Ag": -0.98}, "mean_basin_volumes_Å3": {"Y": 16.2, "Cu": 21.1, "Ag": 27.2}}, "ground_state": {"method": "r²SCAN", "program": "our DFT code", "energy_above_hull_meV_per_atom": 31, "magnetic_order": "none"}, "notes_on_the_results": {"notes": ["The remaining notes are on the crystal's structure and ground state.", "Another structure of this formula, one from Alexandria in space group Cmmm, lies 24 meV per atom below the crystal."]}, "run_times": {"this_property": ["Our DFT code, r²SCAN single point with Bader charges (10 atoms, 448 k-points): 43 s on 4 vCPUs (Intel Xeon)."]}}